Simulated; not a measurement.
{"formula": "MnWO3F2", "space_group": "Cmcm", "property": "electronic permittivity and Born charges", "method": {"name": "HSE06 perturbation theory, with the ions held, on the structure from r²SCAN+U (U = 1.7 eV on Mn and 3 eV on W), in its magnetic order and averaged over that order's domains", "program": "dft", "known_error": "In our tests of HSE06 on 15 magnetic insulators, beside four in which it gave no value or didn't finish, the electronic permittivity was typically 6% from the measured one, and no crystal's mean error was much over 10%, except in two compounds of Eu, whose values were 20 and 51% too high."}, "notes": ["The indices and the reflectance, at normal incidence, hold well below the gap and above the vibrations, and the polarisability is by Clausius and Mossotti's relation. A single permittivity is a mean over directions, and the single index and the reflectance follow from the mean electronic permittivity. The principal indices are listed lowest first, and the birefringence is their spread.", "Tensors have x along a and y in the plane of a and b, and a Born tensor is that of the atom at its site's listed position, with a row for each direction of the field. An element's sites are numbered in the structure's order.", "The structure's stability wasn't tested in HSE06.", "The values leave out spin–orbit coupling.", "The remaining notes are on the crystal's structure and ground state.", "In our tests on oxides of divalent Mn or Ni, the gap in r²SCAN with a U was mostly too narrow, by up to 1.8 eV.", "r²SCAN+U can choose the wrong magnetic order, or give one to a crystal that really has none."], "values": {"electronic_permittivity": 3.32, "refractive_index": 1.82, "principal_refractive_indices": [1.738, 1.801, 1.923], "birefringence": 0.186, "reflectance_below_the_gap": 0.085, "electronic_polarisability_Å3_per_formula_unit": 9.69, "electronic_permittivity_tensor": [[3.7, 0, 0], [0, 3.02, 0], [0, 0, 3.25]], "born_charges_e": [{"site": "Mn", "mean": 2.71, "tensor": [[2.53, 0, 0], [0, 2.84, -0.24], [0, 0.65, 2.75]]}, {"site": "W", "mean": 6.28, "tensor": [[8.59, 0, 0], [0, 4.66, 0], [0, 0, 5.59]]}, {"site": "O1", "mean": -2.76, "tensor": [[-6.42, 0, 0], [0, -1.05, 0], [0, 0, -0.81]]}, {"site": "O2", "mean": -1.66, "tensor": [[-0.95, 0, 0], [0, -1.68, -0.98], [0, -1.46, -2.36]]}, {"site": "F", "mean": -1.45, "tensor": [[-1.4, 0, 0], [0, -1.55, 0.84], [0, 0.66, -1.41]]}]}, "structure": {"cell": {"a": 3.668, "b": 10.369, "c": 9.787}, "sites": [["Mn", "4a", 0, 0, 0], ["W", "4c", 0, 0.2737, 0.25], ["O", "4c", 0, 0.8194, 0.25], ["O", "8f", 0, 0.1667, 0.112], ["F", "8f", 0, 0.4331, 0.111]], "relaxed_in": "r²SCAN+U (U = 1.7 eV on Mn and 3 eV on W)", "starting_structure": "a calculated one from the Open Quantum Materials Database"}, "ground_state": {"method": "r²SCAN+U", "program": "dft", "energy_above_hull_meV_per_atom": 0, "magnetic_order": "antiferromagnetic"}, "notes_on_the_results": {"notes": ["The remaining notes are on the crystal's structure and ground state.", "The crystal's relaxation began in space group P2_1/m with 14 atoms in the primitive cell, and ended within 0.03 Å of the higher symmetry of space group Cmcm."]}, "run_times": {"this_property": ["HSE06 single point (28 atoms, 12 k-points, spin-polarised): 35 s on 16 vCPUs (AMD EPYC).", "HSE06 DFPT permittivity and Born charges with their ground state (28 atoms, 12 k-points, further k-points of its own for the field's response, spin-polarised): 14 min on 32 vCPUs (Intel Xeon).", "Together these used 7.7 vCPU-hours."]}}